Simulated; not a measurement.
{"formula": "V4SnC2Sb", "space_group": "P-6m2", "property": "Mössbauer parameters", "of": {"nucleus": "121Sb"}, "method": {"name": "r²SCAN", "program": "dft", "known_error": "In our tests its isomer shifts missed 16 measured ones by 0.5 mm/s on average, and its quadrupole couplings missed 83 measured ones of various elements, three of them Sb's, by 10% in the median."}, "notes": ["The parameters are for atoms at rest. Velocities are for the γ ray of 37.13 keV. The coupling is eQVzz, for the ground level's tabulated quadrupole moment Q of −543 mb (Stone, IAEA, INDC(NDS)-0833, 2021).", "The hyperfine field rests on the calculated magnetic order, leaves out its orbital and dipolar parts, and isn't given as a value. At Sb in Pd₂MnSb it was 15% too large (Phys. Rev. C 13, OSTI 7362589).", "The isomer shift is against InSb, from the density at the nucleus by a straight line that is fitted to the measured shifts of 16 sites. In our tests that line put InSb itself at +0.47 mm/s, and not at zero. How well it ranks similar crystals hasn't been tested.", "Spin–orbit coupling is left out, which can move the gradients at and beside Sn and Sb. In our tests it moved some heavy elements' by next to nothing, and Bi's in Bi₂Se₃ by over half.", "The gradients are those of the magnetic state, whose order, uneven filling of the orbitals or slight distortion can give a site a gradient or an asymmetry that the structure's symmetry forbids.", "The remaining notes are on the crystal's structure and ground state.", "r²SCAN puts grey tin, the reference for Sn, about 0.1 eV per atom too far below white tin, the metal (against the real difference in Mehl et al., arXiv:2010.07168). So a metal's formation energy can be about 0.1 eV too high for each Sn atom, as our fit to measured intermetallics also finds, with a wide scatter. That changes its energy above the hull only where elemental Sn is a competing phase.", "r²SCAN can give a metal moments that are too large, or that the real one lacks, and can choose the wrong order."], "values": {"sites": {"Sb": {"isomer_shift_mm_per_s": -0.06, "quadrupole_coupling_mm_per_s": 11.26, "Vzz_1e21_V_per_m2": -25.7, "asymmetry": 0, "Vzz_axis": "along c", "contact_hyperfine_field_T": null}}}, "structure": {"cell": {"a": 3.139, "c": 12.736}, "sites": [["V", "2g", 0, 0, 0.3288], ["V", "2h", "1/3", "2/3", 0.1757], ["Sn", "1a", 0, 0, 0], ["C", "2i", "2/3", "1/3", 0.2524], ["Sb", "1d", "1/3", "2/3", 0.5]], "relaxed_in": "r²SCAN", "starting_structure": "a calculated one from the Open Quantum Materials Database"}, "ground_state": {"method": "r²SCAN", "program": "dft", "energy_above_hull_meV_per_atom": 90, "magnetic_order": "ferrimagnetic", "kind_of_order_is_decided_in_this_method": false}, "notes_on_the_results": {"notes": ["At Sb the calculation gives a contact hyperfine field of size 14.6 T.", "By Löwdin's projections, Sb's valence shell holds 1.64 s and 3.52 p electrons, of which the p orbital along the axis of Vzz holds 1.37 electrons, and the two across it 1.08 each on average. These counts move charge from anions to cations, so they compare only between sites with like neighbours, and to about 0.03 electron. In our tests such counts followed large changes of a gradient, but not always those of about 10%. In a few test crystals an s electron was worth about −19 mm/s of shift, and a p electron +1."]}, "run_times": {"this_property": ["r²SCAN single point with electric field gradients, 2 runs (8 atoms, spin-polarised): 42 s (2,000 k-points) and 56 s (4,732 k-points) on 16 vCPUs (AMD EPYC).", "r²SCAN single point (8 atoms, 1,024 k-points, spin-polarised): 2.2 min on 4 vCPUs (AMD EPYC).", "Together these used 35 vCPU-minutes."]}}